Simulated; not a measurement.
{"formula": "Y2Rh3PdGa4", "space_group": "P-4m2", "property": "relaxed structure and formation energy", "method": {"name": "r²SCAN", "program": "dft", "known_error": "On alloys and other crystals with few anions or none in our tests, it missed measured formation enthalpies by 0.05 eV per atom and volumes by 1.5% on average. Its competing phases and elements may have used any of our builds. Put on one zero, their energies agreed within 0.13 meV per atom in nine of ten, but about one magnetic run in fifty ended in another state."}, "notes": ["A learned potential took the relaxation's first steps, and DFT finished it. No distortion of lower symmetry was looked for, except any that an order of spins or orbitals brings, so the crystal may be unstable against one.", "The hull is built from a list of measured and predicted phases of these elements, in the same method. Most of those were relaxed by a learned potential and then loosely by DFT, which in a few left the potential's cell as it was.", "In our tests the cohesive energies of 22 transition metals missed by 0.4 eV per atom on average, and a compound carries its elements' errors in proportion.", "The states at the Fermi level are averaged over about 0.1 eV.", "A label such as Rh1 counts that element's sites, in the structure's order.", "The formation energy is relative to hcp Y (ferromagnetic in r²SCAN, unlike the real metal; the moments lower that metal by about 40 meV per Y atom), fcc Rh, fcc Pd (ferromagnetic in r²SCAN, unlike the real metal; the moments lower that metal by about 10 meV per Pd atom) and α-Ga.", "Our list of phases has no other structure of this formula, so none was compared."], "values": {"formation_energy_eV_per_atom": -0.86, "energy_above_hull_meV_per_atom": 23, "cohesive_energy_eV_per_atom": 4.86, "band_gap_eV": 0.0, "states_at_fermi_level_per_eV_per_atom": 0.49, "unenhanced_sommerfeld_coefficient_mJ_per_K2_per_mol_of_atoms": 1.17, "density_g_per_cm3": 8.13, "volume_Å3_per_atom": 17.8, "magnetic_order": "none", "dimensions_of_bonding": 3, "is_polar": false, "nearest_neighbours_Å": {"Rh–Ga": 2.43, "Pd–Ga": 2.48, "Y–Ga": 3.19}, "neighbours": {"Y": "8 Ga (4 at 3.19 and 4 at 3.31 Å), 6 Rh (4 at 3.19 and 2 at 3.30 Å) and 2 Pd at 3.30 Å", "Rh1": "4 Ga at 2.48 Å, 4 Pd at 2.95 Å and 4 Y at 3.30 Å [distorted cuboctahedron]", "Rh2": "5 Ga (1 at 2.43 and 4 at 2.49 Å) and 4 Y at 3.19 Å", "Pd": "4 Ga at 2.48 Å, 4 Rh at 2.95 Å and 4 Y at 3.30 Å [distorted cuboctahedron]", "Ga1 and Ga2": "4 Rh at 2.49 Å, 4 Ga at 2.95 Å and 4 Y at 3.31 Å [distorted cuboctahedron]", "Ga3": "3 Rh (1 at 2.43 and 2 at 2.48 Å), 2 Pd at 2.48 Å and 4 Y at 3.19 Å"}, "lowest_mixture_of_other_formulas": [{"formula": "Y2Rh4Ga3", "space_group": "Cmce", "share_of_atoms": 0.4, "formation_energy_eV_per_atom": -0.909, "structure_is_from": "OQMD"}, {"formula": "Y2Rh3Ga5", "space_group": "Ibam", "share_of_atoms": 0.389, "formation_energy_eV_per_atom": -0.876, "structure_is_from": "OQMD"}, {"formula": "YPd3Ga2", "space_group": "P6_3/mmc", "share_of_atoms": 0.2, "formation_energy_eV_per_atom": -0.853, "structure_is_from": "Alexandria"}, {"formula": "RhGa", "space_group": "Pm-3m", "share_of_atoms": 0.011, "formation_energy_eV_per_atom": -0.727, "structure_is_from": "the Materials Project"}], "energy_above_that_mixture_meV_per_atom": 23}, "structure": {"cell": {"a": 4.169, "c": 10.241}, "sites": [["Y", "2g", 0, 0.5, 0.2493], ["Rh", "1a", 0, 0, 0], ["Rh", "2g", 0, 0.5, 0.6322], ["Pd", "1b", 0.5, 0.5, 0], ["Ga", "1c", 0.5, 0.5, 0.5], ["Ga", "1d", 0, 0, 0.5], ["Ga", "2g", 0, 0.5, 0.8691]], "relaxed_in": "r²SCAN", "before_relaxation": {"source": "a calculated one from the Alexandria database", "space_group": "P-4m2", "cell": {"a": 4.208, "c": 10.307}, "sites": [["Y", "2g", 0, 0.5, 0.2479], ["Rh", "1a", 0, 0, 0], ["Rh", "2g", 0, 0.5, 0.6327], ["Pd", "1b", 0.5, 0.5, 0], ["Ga", "1c", 0.5, 0.5, 0.5], ["Ga", "1d", 0, 0, 0.5], ["Ga", "2g", 0, 0.5, 0.8686]]}}, "notes_on_the_results": {"notes": ["No lower state came from starting with parallel or opposed spins."]}, "run_times": {"relaxation_and_ground_state": ["The learned potential PET-MAD, first guess at the structure, which DFT may not use (10 atoms): 19 s on 4 vCPUs (AMD EPYC).", "r²SCAN single point, 8 runs (10 atoms): from 12 s (196 k-points, light settings) to 33 s (196 k-points, spin-polarised, light settings) on 4 vCPUs (AMD EPYC), summing to 2.7 min.", "r²SCAN single point, 4 runs (20 atoms, spin-polarised, light settings): from 21 s (98 k-points) to 31 s (108 k-points) on 16 vCPUs (AMD EPYC), summing to 1.8 min.", "r²SCAN relaxation (10 atoms, 256 k-points, 6 steps): 15 s on 16 vCPUs (AMD EPYC).", "r²SCAN single point with band energies (10 atoms, 256 k-points, bands at 126 k-points): 12 s on 16 vCPUs (AMD EPYC).", "Together these used 47 vCPU-minutes."]}}